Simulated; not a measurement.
{"molecule": "1,3-C4F6", "what": "The cross section and rate for the ionisation of hexafluoro-1,3-butadiene by electrons, with its polarisability, in the gas", "formula": "C4F6", "smiles": "FC(F)=C(F)C(F)=C(F)F", "about": "Each species is calculated as one molecule in vacuum, in its lowest form found. Molecules are chosen to fill series, and some have never been made.", "series": ["The ions of unsaturated perfluorocarbons, in the gas"], "method": {"structure": "The lowest form found of the neutral, a singlet, from starts that the learned potential OrbMol-v2 proposed. It was relaxed in ωB97X-D3(BJ), in PySCF.", "cross_section": "The binary-encounter-Bethe (BEB) model of Kim and Rudd (Phys. Rev. A 50, 3954), a formula with no fitted constant, on the binding and kinetic energies of Hartree–Fock orbitals from PySCF 2.15.1. Those are in def2-TZVP. The level with the largest share (99%) of the orbital that ωB97X-D3(BJ)'s ion lacks is moved to ωB97M-V's vertical ionisation energy, as is any that lies above that, and the others keep Hartree–Fock's energies, which are often too deep. The rates depend strongly on those levels, so they're rougher than the peak. It's the total over all the ions that a collision gives, but leaves out excitation followed by autoionisation. Orbitals of like energies are listed together.", "on_G₀W₀'s_levels": "The same sum, on ωB97X-D3(BJ)'s orbitals in that basis, with their binding energies from PySCF's G₀W₀ (density-fitted, by analytic continuation), and with no level moved. Each estimates a band of the photoelectron spectrum, without spin–orbit coupling, though beyond about 20 eV a real band often breaks up into satellites. Levels that DFT puts deeper than 40 eV only keep DFT's energies, and are marked so. A level's make-up is Löwdin's, in the free atoms' orbitals.", "dipole_and_polarisability": "ωB97M-V without its VV10 term, in PySCF, with all electrons in x2c-TZVPPall and diffuse functions. The polarisability is the electronic part alone, from the dipole in small static fields."}, "checks_against_measurements": ["On 13 measured peak cross sections of main-group molecules (etchants, CO2 and halides of Si, Ga, Ge and Sn), BEB on Hartree–Fock's levels is off by a mean of 1.54 Å² (20.6%), and it misses the limits that were set beforehand (20% in values, 50% in their differences, and 85% of those with the right sign). Its mean signed error is -9.8%, and its largest is 3.71 Å². Its differences between related molecules are 38% off, and 10 of the 11 that are clearly not zero have the right sign. On those 13, BEB on G₀W₀'s levels is off by 22.7%, and misses the limits too. On 7 more (alcohols, oxides of nitrogen and C2H2), which are too few to judge, the two are off by 12.5% and 20.6%, or 16.1% and 19.5% with a rough value for SiMe4.", "The rates, and the cross sections away from the peak, aren't checked.", "On 240 measured photoelectron bands up to 20 eV, of 50 small closed-shell molecules with no metal (matched in order), G₀W₀ is off by a mean of 0.24 eV (1.6%) and at most 1.0 eV, which passes the limit of 3% that was set beforehand. On 58 measured first bands of closed shells, many with heavy atoms, G₀W₀ is off by a mean of 0.15 eV (1.3%) and at most 0.5 eV, which passes the limit of 3% that was set beforehand. Radicals' aren't checked.", "On 16 measured polarisabilities (of hydrides, halides, three metallocenes and OsO4), ωB97M-V is off by a mean of 0.31 Å³ (3.6%), which passes the limit of 6% that was set beforehand, as do its trends. Its mean signed error is -2.2%, and its largest is 0.93 Å³. Its differences between related molecules are 11% off, and 23 of the 23 that are clearly not zero have the right sign."], "doubts": ["Some of these results are doubtful; see the notes after them."], "vertical_ionisation_energy_eV": {"ωB97M-V": 9.9, "PBE0-D3(BJ)": 9.78, "r²SCAN-D4": 9.49, "B2GP-PLYP-D3(BJ)": 10.02, "CCSD(T)": 10.28}, "Hartree–Fock_orbitals_[binding_eV,kinetic_eV,electrons]": [[10.7, 51.8, 2, "moved to the ionisation energy"], [12.2, 52.7, 2], [16.8, 78.2, 2], [18.5, 87.7, 2], [19.1, 89.6, 6], [19.5, 86.5, 6], [19.9, 81.8, 4], [20.6, 77.1, 2], [21.7, 74.0, 6], [22.8, 76.5, 4], [23.5, 63.4, 2], [24.5, 75.6, 2], [25.8, 73.2, 2], [29.2, 62.7, 2], [31.5, 56.1, 2], [45.3, 102.9, 8], [47.3, 95.6, 4], [310.7, 436.1, 8], [717.4, 1013.4, 12]], "BEB_cross_section_Å²": {"10 eV": 0.00926, "12 eV": 0.212, "15 eV": 0.671, "20 eV": 1.47, "30 eV": 4.49, "50 eV": 8.43, "70 eV": 10.2, "100 eV": 11.1, "200 eV": 10.3, "500 eV": 6.85, "1000 eV": 4.38}, "its_peak": {"eV": 116, "Å²": 11.2}, "BEB_rate_coefficient_for_Maxwellian_electrons_m³_per_s": {"kT = 2 eV": {"value": 1.1e-16, "with_the_methods'_highest_and_lowest_ionisation_energies": [9.4e-17, 1.4e-16]}, "kT = 3 eV": {"value": 9.3e-16, "with_the_methods'_highest_and_lowest_ionisation_energies": [8.3e-16, 1.1e-15]}, "kT = 5 eV": {"value": 6.8e-15, "with_the_methods'_highest_and_lowest_ionisation_energies": [6.4e-15, 7.3e-15]}, "kT = 10 eV": {"value": 4.6e-14, "with_the_methods'_highest_and_lowest_ionisation_energies": [4.5e-14, 4.7e-14]}}, "on_G₀W₀'s_levels": {"G₀W₀_levels_[binding_eV,kinetic_eV,electrons,make-up]": [[10.2, 60.0, 2, "63% C 2p, 32% F 2p"], [11.4, 62.5, 2, "55% C 2p, 39% F 2p"], [14.7, 83.5, 2, "75% F 2p"], [16.0, 91.9, 2, "96% F 2p"], [16.5, 92.3, 4, "97% F 2p"], [16.9, 86.7, 8, "94% F 2p"], [17.3, 80.9, 4, "89% F 2p"], [18.6, 77.5, 2, "71% F 2p, 24% C 2p"], [19.1, 69.4, 4, "71% F 2p, 26% C 2p"], [19.5, 73.2, 2, "70% F 2p, 22% C 2p"], [20.6, 77.2, 4, "72% F 2p"], [21.0, 64.3, 2, "53% F 2p, 39% C 2p"], [22.0, 78.4, 2, "65% F 2p"], [22.9, 75.2, 2, "50% F 2p"], [25.6, 64.9, 2, "35% C 2s, 32% C 2p"], [27.2, 58.1, 2, "49% C 2s, 29% C 2p"], [39.0, 102.9, 8, "79% F 2s"], [40.8, 94.6, 4, "72% F 2s"], [284.1, 435.5, 8, "99% C 1s", "DFT's"], [675.5, 1012.8, 12, "100% F 1s", "DFT's"]], "BEB_cross_section_Å²": {"12 eV": 0.194, "15 eV": 0.648, "20 eV": 2.06, "30 eV": 5.93, "50 eV": 10.4, "70 eV": 12.3, "100 eV": 13.2, "200 eV": 12.0, "500 eV": 7.91, "1000 eV": 5.03}, "its_peak": {"eV": 110, "Å²": 13.2}, "BEB_rate_coefficient_for_Maxwellian_electrons_m³_per_s": {"kT = 2 eV": 1.1e-16, "kT = 3 eV": 1.1e-15, "kT = 5 eV": 8.5e-15, "kT = 10 eV": 5.8e-14}, "agreement": "Its first level, at 10.17 eV, is 3% above ωB97M-V's vertical ionisation energy. Its peak is 18% above that on Hartree–Fock's levels, and its rate at kT = 3 eV is 13% above theirs."}, "in_ωB97M-V": {"dipole_moment_D": 0.91, "mean_polarisability_Å³": 8.26}, "atoms_in_ωB97X-D3(BJ)_Å": "F 0.000 0.000 0.000; C 0.617 0.596 -0.996; F 1.863 0.204 -1.103; C 0.039 1.474 -1.805; F 0.780 2.046 -2.773; C -1.356 1.880 -1.735; F -1.590 3.198 -1.584; C -2.392 1.054 -1.809; F -2.285 -0.244 -1.983; F -3.642 1.431 -1.701", "notes_on_the_results": {"doubts": ["ωB97M-V is 0.37 eV from CCSD(T) for the vertical ionisation energy, so the main value is unsure."]}, "run_times": ["ωB97X-D3(BJ) relaxations of a neutral species, with its vibrations, and its single points in four functionals and with spin–orbit coupling, and its ions at that structure, its Hartree–Fock orbitals and its dipole in small fields, in PySCF (10 atoms): 871 s on 8 vCPUs (AMD EPYC).", "ωB97X-D3(BJ) single points of a neutral and its cation, with the neutral's Hartree–Fock orbitals and G0W0 levels, in PySCF (10 atoms): 78 s on 8 vCPUs (Intel Xeon)."]}